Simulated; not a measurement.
{"material": "amorphous Al₅₇Zn₁₉Na₁₄Si₁₀ oxide", "nominal_atomic_percent": {"Al": 24.62, "Na": 6.05, "O": 56.8, "Si": 4.32, "Zn": 8.21}, "how_its_cells_were_made": "The learned potential PET-MAD-S 1.6 cooled 6 melts of about 98 atoms (starting temperature 3400 to 3800 K) at 74 to 83 K/ps, with its pressure corrected to DFT's, to 45% of their starting temperature, and then to 300 K in a few ps. VASP, in r²SCAN+rVV10 without spin, then relaxed each glass's atoms and volume at 0 K. Springs kept the hot anions from pairing. So fast a quench leaves more disorder than a real glass has, and the composition may really crystallise or unmix.", "cell": "Number 4 of 6. One cell's values scatter about the glass's.", "atoms_in_the_cell": {"Al": 24, "Na": 6, "O": 55, "Si": 4, "Zn": 8}, "structure": {"method": "A learned potential's quench, last relaxed in r²SCAN+rVV10 by our DFT code.", "cubic_cell_side_angstrom": 10.561, "positions_angstrom": {"Al": [[9.48, 1.12, 5.14], [6.05, 7.63, 4.02], [8.43, 8.55, 4.74], [3.42, 7.57, 7.94], [4.09, 4.82, 4.3], [1.96, 4.93, 6.63], [10.23, 9.58, 0.28], [10.37, 6.46, 4.56], [8.12, 2.53, 9.48], [7.52, 3.1, 6.73], [1.12, 3.75, 1.2], [5.43, 7.34, 10.31], [4.85, 2.28, 9.58], [2.68, 8.42, 0.35], [7.21, 8.55, 1.44], [7.21, 0.41, 3.35], [4.04, 3.12, 1.8], [4.57, 0.12, 4.93], [6.49, 4.52, 0.07], [4.28, 2.97, 6.67], [8.11, 8.6, 9.33], [0.57, 3.49, 8.74], [6.15, 8.59, 6.82], [6.4, 0.35, 7.84]], "Na": [[3.23, 5.01, 9.65], [0.47, 7.41, 8.38], [1.44, 8.93, 5.31], [2.14, 1.09, 0.21], [5.86, 5.42, 7.4], [6.77, 3.23, 3.88]], "O": [[9.37, 5.22, 3.81], [6.69, 10.19, 1.87], [0.48, 1.9, 4.59], [0.67, 5.32, 5.57], [5.4, 6.0, 4.12], [8.78, 8.63, 0.52], [5.06, 7.45, 7.43], [4.89, 8.93, 4.17], [4.38, 1.83, 0.65], [5.46, 10.2, 6.49], [9.87, 2.18, 8.76], [10.49, 0.44, 1.33], [5.91, 3.31, 6.19], [4.63, 3.46, 3.38], [7.64, 8.07, 3.17], [2.84, 7.48, 1.83], [2.92, 10.54, 4.05], [8.51, 1.57, 2.93], [8.39, 4.37, 9.95], [10.41, 5.09, 8.56], [8.63, 6.98, 8.78], [3.48, 4.36, 5.88], [4.63, 4.47, 0.82], [3.52, 9.83, 0.94], [1.48, 0.79, 8.5], [8.42, 10.31, 4.62], [4.06, 3.2, 8.38], [3.73, 7.59, 9.76], [1.39, 3.36, 7.21], [5.84, 1.03, 4.14], [6.06, 5.89, 9.66], [9.69, 10.03, 9.13], [10.08, 3.1, 1.61], [0.85, 7.3, 3.44], [1.55, 3.4, 10.14], [3.55, 1.39, 6.2], [9.82, 7.86, 5.41], [8.35, 1.51, 0.3], [7.34, 9.4, 7.9], [7.01, 7.87, 5.53], [6.41, 2.97, 9.81], [1.07, 8.67, 10.44], [8.03, 4.63, 7.45], [5.75, 7.41, 1.54], [2.74, 5.48, 3.49], [2.59, 8.96, 7.35], [6.51, 8.73, 10.19], [7.49, 1.72, 7.89], [1.06, 5.46, 1.49], [8.66, 2.64, 5.49], [5.03, 0.6, 8.95], [7.12, 4.6, 1.72], [10.25, 0.5, 6.65], [2.44, 6.15, 7.76], [2.29, 2.77, 2.09]], "Si": [[9.35, 1.62, 1.53], [10.44, 0.65, 8.27], [8.82, 5.36, 8.68], [1.85, 6.41, 2.55]], "Zn": [[5.26, 0.03, 0.63], [1.59, 1.67, 6.31], [10.18, 3.79, 4.9], [5.49, 5.59, 2.2], [3.61, 9.15, 2.77], [3.3, 0.07, 7.84], [8.92, 4.69, 2.08], [1.99, 1.47, 3.42]]}}, "density": {"method": "The volume that VASP's r²SCAN+rVV10 gave after the learned potential's quench.", "known_error": "It was 4% from the measured density (root mean square) in 45 oxide glasses and dense films.", "g_per_cm3": 3.24}, "thermal_conductivity": {"method": "Calculated by the harmonic theory of Allen and Feldman, in r²SCAN+rVV10 without spin, by our plane-wave PAW DFT code. That relaxed the cell's atoms again at its volume, to 0.003 eV/Å, and found its force constants by perturbation theory, at 500 eV and Γ. They were interpolated to 4×4×4 wavevectors, with the long-ranged forces of the Born charges. A mode's diffusivity sums its couplings to the others by the heat flux, and we gave that sum's delta function a Gaussian's standard deviation of 1.3 meV, which is four spacings of the lower half of the modes. The modes have Bose–Einstein statistics, and the structure is frozen at every temperature. Anharmonicity, the long free paths of sound waves, any electrons' heat and a film's interfaces are left out.", "known_error": "It usually reads low, and it failed its check on films. For about 55 bulk oxide glasses at room temperature, it gave a median 0.8 of the measured value, and 0.65 to 1.1 for eight in ten. About a quarter of those were measured as diffusivities, which we multiplied by our own heat capacities. For 19 oxide and nitride films the median was 0.8 too, but that range was 0.5 to 1.6, and it predicted the changes between one laboratory's films no better than assuming none. In–Zn and In–Ga–Zn oxides read 0.45 to 0.75, and no oxide of Hf or Zr could be checked. Other temperatures are nearly unchecked, and the cold values can be much lower still, as Si₃N₄'s was at 100 K.", "at_300_k_w_per_m_k": 0.979, "along_x_y_and_z_at_300_k_w_per_m_k": [0.957, 0.968, 1.01], "by_temperature_w_per_m_k": {"100 K": 0.469, "150 K": 0.668, "200 K": 0.808, "250 K": 0.907, "300 K": 0.979, "400 K": 1.07, "500 K": 1.13, "600 K": 1.16}}, "dielectric_response": {"method": "Perturbation theory in r²SCAN+rVV10 by our DFT code, on a shifted 2×2×2 mesh, with the ions' part from the harmonic modes at Γ. One soft mode can dominate that part in a cell.", "known_error": "These weren't themselves checked against measurements. In 356 oxide cells both constants were a median 2% above those of a method in VASP, whose static constant erred by about 25% against measured oxides. That one was 1.6 to 1.8 times too high for five of nine films with much La or Zr, and only 0.4 to 0.6 of the four highest measured constants, those of Nb₂O₅, SrTa₂O₆, LaLuO₃ and a bismuth borate.", "electronic_dielectric_constant": 2.75, "static_dielectric_constant": 8.35, "mean_born_charges_e": {"Al": 2.62, "Na": 1.11, "O": -1.78, "Si": 3.11, "Zn": 1.99}}, "run_times": ["r²SCAN+rVV10 relaxation, perturbation theory with a field and Allen–Feldman sums in our DFT code (97 atoms): 251 s on 16 vCPUs (AMD EPYC)."]}